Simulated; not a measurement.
{"formula": "V12Sn3Bi", "space_group": "Pmmm", "property": "Mössbauer parameters", "of": {"nucleus": "119Sn"}, "method": {"name": "r²SCAN", "program": "dft", "known_error": "In our tests its isomer shifts missed 27 measured ones by 0.12 mm/s on average, and its splittings were typically a quarter off, and too large for tin(II)."}, "notes": ["The parameters are for atoms at rest. Velocities are for the γ ray of 23.87 keV. The splitting has the sign of eQVzz, for the excited level's tabulated quadrupole moment Q of −132 mb (Stone, IAEA, INDC(NDS)-0833, 2021). A site's number counts its element's sites in the structure's order.", "The hyperfine field rests on the calculated magnetic order, leaves out its orbital and dipolar parts, and isn't given as a value. At Sb in Pd₂MnSb it was 15% too large (Phys. Rev. C 13, OSTI 7362589).", "The isomer shift is against CaSnO₃ or SnO₂, from the density at the nucleus by a straight line that is fitted to the measured shifts of 27 sites. How well it ranks similar crystals hasn't been tested.", "Spin–orbit coupling is left out, which can move the gradients at and beside Sn and Bi. In our tests it moved some heavy elements' by next to nothing, and Bi's in Bi₂Se₃ by over half.", "The gradients are those of the magnetic state, whose order, uneven filling of the orbitals or slight distortion can give a site a gradient or an asymmetry that the structure's symmetry forbids."], "caution": "The crystal's structure or ground state is in some doubt; see the notes after the results.", "structure": {"cell": {"a": 4.988, "b": 4.991, "c": 9.896}, "sites": [["V", "2m", 0, 0.2561, 0], ["V", "2n", 0, 0.2438, 0.5], ["V", "2s", 0.5, 0, 0.1254], ["V", "2s", 0.5, 0, 0.3701], ["V", "4x", 0.2396, 0.5, 0.2465], ["Sn", "1f", 0.5, 0.5, 0], ["Sn", "2q", 0, 0, 0.2496], ["Bi", "1h", 0.5, 0.5, 0.5]], "relaxed_in": "r²SCAN", "starting_structure": "a guess, made by putting other elements into a structure that a learned potential had relaxed, and scaling its cell"}, "values": {"sites": {"Sn1": {"isomer_shift_mm_per_s": 1.43, "quadrupole_splitting_mm_per_s": 0.13, "Vzz_1e21_V_per_m2": -1.5, "asymmetry": 0.43, "Vzz_axis": "at 29° to its shortest bond (to V)", "contact_hyperfine_field_T": null}, "Sn2": {"isomer_shift_mm_per_s": 1.41, "quadrupole_splitting_mm_per_s": 0.05, "Vzz_1e21_V_per_m2": -0.62, "asymmetry": 0.37, "Vzz_axis": "at 28° to its shortest bond (to V)", "contact_hyperfine_field_T": null}}, "mean_isomer_shift_mm_per_s": 1.42}, "ground_state": {"method": "r²SCAN", "program": "dft", "energy_above_hull_meV_per_atom": 55, "magnetic_order": "antiferromagnetic"}, "notes_on_the_results": {"notes": ["At Sn1 the calculation gives a contact hyperfine field of zero.", "At Sn2 the calculation gives a contact hyperfine field of size 4.6 T.", "By Löwdin's projections, Sn1's valence shell holds 1.33 s and 3.41 p electrons, of which the p orbital along the axis of Vzz holds 1.14 electrons, and the two across it 1.13 each on average; Sn2's valence shell holds 1.32 s and 3.39 p electrons, of which the p orbital along the axis of Vzz holds 1.13 electrons, and the two across it 1.13 each on average. These counts move charge from anions to cations, so they compare only between sites with like neighbours, and to about 0.03 electron. In our tests an imbalance of under 0.2 electron followed the gradient poorly. In a few test crystals an s electron was worth about +3.6 mm/s of shift, and a p electron −0.4.", "The remaining notes are on the crystal's structure and ground state.", "DFT often gives a metal weak moments that the real one lacks, so this one's may not be real.", "In its magnetic order, a distortion strains the crystal by up to 0.8% and shifts atoms by up to 0.09 Å, which is averaged out in the structure that is given."]}, "run_times": {"this_property": ["r²SCAN single point with electric field gradients, 2 runs (16 atoms, spin-polarised): 8.1 min (360 k-points) and 16 min (800 k-points) on 16 vCPUs (Intel Xeon).", "r²SCAN single point (16 atoms, 360 k-points, spin-polarised): 6.3 min on 16 vCPUs (Intel Xeon).", "Together these used 8.0 vCPU-hours."]}}